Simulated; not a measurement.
{"material": "amorphous SiO₂/largely crystalline HfO₂ with an oxide layer of 50% Sr and 50% Ta", "family": "dipole layers between amorphous silica and largely crystalline hafnia", "design": {"dopant": "Ta", "codopant": "Sr", "share": 50}, "added_cations_1e14_per_cm2": {"Sr": 3.63, "Ta": 3.63}, "method": "Learned potentials made this structure. NEP89 quenched the two films, and PET-MAD relaxed them, and then, with every mass set to 25 u, melted the middle of the stack at 5000 K, held it at 3200 K for 4.5 ps, cooled it to 1400 K in 9 ps and then to 100 K, and relaxed it. r²SCAN at 500 eV (PAW, Γ point, dipole correction) then relaxed it for up to 12 steps, towards 0.12 eV/Å. Atoms tagged 0 stayed where the potentials put them, and those tagged 2 moved as one body. The undoped stacks' and crystalline oxides' values were calculated beforehand in the DFT code, with the same PAW files. A threshold shift is the vacuum step of a blank, which is the same stack with a layer of HfO₂, less this stack's.", "check_against_measurements": "This method missed its check: for six elements, differences between mean shifts were 0.32 V off, where 0.25 was allowed and predicting no change gives 0.44. That supports a large change's direction, and not its size. The other quantities are unchecked. Measured with Sr alone, in other stacks: the most negative of five caps of unknown dose (Kirsch et al., Applied Physics Letters, 2008), whose shifts were 0.25 to 0.6 V in size (Sivasubramani et al., VLSI Symposium 2007).", "limits": "There is no silicon channel, gate metal or fixed charge, and the layer was put at the interface by hand. The potentials have no explicit long-range electrostatics. PET-MAD's energies favour large dipoles more than r²SCAN's do, so it probably exaggerates differences between layers. The slab's free faces can set its gap. The melt's height is fixed by an assumed volume for each oxide, which the added thickness mostly repeats.", "note": "This is one small glass. Its step scatters from glass to glass by 0.6 to 1.2 V, depending on the layer, so only the mean of many is a prediction. A state's shares are as the DFT code divides it among the atoms, and another division would give other shares.", "zero_of_the_shifts": "The blank only adds HfO₂ to HfO₂, which should shift nothing, yet its vacuum step lies 0.26 ± 0.05 V from that of the stack with no layer, for an unknown cause. So the zero of these shifts is unsure by about that much, and those from the blank were mostly more negative than the measured ones.", "threshold_shift_of_all_cells_V": {"mean": -0.627, "standard_error": 0.074, "cells": 128, "mean_from_the_stack_with_no_layer": -0.362}, "r2SCAN": {"vacuum_step_hafnia_less_silica_eV": -0.357, "slab_gap_eV": 3.231, "highest_filled_state_shares": {"O": 0.96, "Si": 0.0, "Hf": 0.04, "Sr": 0.0, "Ta": 0.0}, "lowest_empty_state_shares": {"O": 0.38, "Si": 0.02, "Hf": 0.01, "Sr": 0.01, "Ta": 0.57}, "threshold_shift_V": -1.231, "largest_force_left_eV_per_angstrom": 0.103, "dopants": {"Sr": {"effective_coordination_number": 4.64, "oxygen_bond_angstrom": 2.476, "share_of_its_oxygens_on_Si": 0.65, "share_of_its_oxygens_on_Hf": 0.35}, "Ta": {"effective_coordination_number": 4.99, "oxygen_bond_angstrom": 1.938, "share_of_its_oxygens_on_Si": 0.5, "share_of_its_oxygens_on_Hf": 0.45}}, "Si_O_Si_bridges": 41, "oxygens_on_one_Si": 14, "O_O_bonds": 0}, "structure_from_the_learned_potentials": {"cell_angstrom": [10.5, 10.5, 29.0], "elements": "O Si O O Si O O O O O O O Si Si O O Si Si O O Si O O O O O O Si Si O Si Si O Si Si Si O Si O O O Si Si O O O O O Si Si O O Si Si O O O O O O Si O O O O Si O O O O Si O O O O Hf O O Hf O O O O O O O Hf O O O O O O Hf O O O O Hf O O O Hf Hf O O Hf Hf O O O O O O O O Hf O Hf O Hf Hf O Hf O Hf O Hf O Hf Hf O Hf O O Hf O Hf Hf O O Hf O Hf Sr Ta O O O O Sr O O Sr O O O O O Ta O Sr Ta O Ta O", "tags": "1110101000100111000001001001111110110001010111110001001000010100101100101222221122111122212121221122121111222111111212221222212121112121222112111111111111111111111111", "positions_angstrom": [[2.042, 4.945, 9.567], [1.542, 7.361, 11.37], [9.281, 10.45, 11.514], [10.174, 3.996, 5.005], [4.926, 2.561, 10.938], [6.128, 1.006, 5.483], [5.49, 1.577, 9.815], [4.032, 7.667, 8.107], [0.287, 7.834, 7.321], [8.171, 8.088, 7.671], [2.879, 7.685, 12.245], [9.475, 1.37, 5.397], [5.433, 10.312, 6.378], [2.892, 3.655, 9.056], [9.708, 8.665, 9.67], [6.872, 0.852, 12.215], [9.619, 8.668, 8.071], [2.504, 10.096, 6.639], [2.319, 4.42, 5.384], [2.261, 8.677, 5.837], [0.765, 8.012, 5.777], [7.054, 6.751, 9.856], [1.303, 0.606, 6.266], [10.314, 9.224, 5.166], [8.249, 7.931, 11.806], [5.412, 8.695, 6.06], [7.575, 3.194, 5.307], [4.244, 5.662, 15.362], [3.533, 9.207, 11.996], [2.169, 2.275, 8.886], [7.572, 6.477, 11.38], [8.135, 1.131, 11.274], [8.84, 2.541, 11.708], [4.936, 7.294, 6.802], [0.908, 4.523, 10.595], [8.901, 3.947, 12.502], [6.409, 2.52, 7.61], [6.594, 1.3, 8.671], [6.242, 6.45, 7.25], [10.123, 4.206, 9.64], [8.523, 5.543, 8.229], [9.476, 8.846, 11.261], [10.264, 0.127, 6.05], [7.923, 1.128, 9.627], [8.643, 5.24, 11.56], [5.732, 4.888, 15.498], [4.01, 3.655, 10.248], [4.921, 9.457, 12.827], [9.132, 2.937, 5.714], [0.816, 5.0, 5.638], [6.099, 10.469, 7.86], [1.906, 7.751, 9.82], [6.217, 2.586, 5.984], [9.75, 4.507, 8.103], [0.941, 5.868, 11.589], [9.269, 3.171, 7.318], [0.504, 5.069, 7.236], [4.152, 6.164, 5.926], [0.719, 6.55, 5.073], [3.911, 9.24, 10.38], [3.755, 4.588, 6.157], [1.168, 3.242, 11.502], [2.544, 9.824, 8.231], [3.454, 4.271, 7.72], [0.359, 8.362, 11.921], [7.463, 6.754, 8.242], [5.99, 3.583, 11.703], [4.223, 1.673, 12.087], [3.888, 0.28, 6.237], [4.923, 3.544, 5.658], [3.137, 8.566, 9.116], [9.679, 10.195, 7.513], [9.325, 0.668, 20.333], [2.769, 2.483, 21.975], [0.043, 2.474, 22.169], [4.173, 7.724, 22.465], [2.801, 0.726, 23.926], [8.053, 0.726, 23.926], [10.356, 4.257, 18.482], [3.719, 7.71, 20.379], [0.037, 5.971, 22.174], [8.047, 4.225, 23.94], [1.325, 2.439, 18.25], [4.14, 4.06, 20.325], [5.301, 2.71, 14.11], [4.124, 0.277, 14.986], [9.42, 4.221, 22.465], [2.797, 4.223, 23.935], [0.362, 0.72, 23.984], [3.941, 6.434, 18.152], [2.76, 5.969, 21.978], [4.312, 3.711, 17.774], [8.01, 5.969, 21.979], [8.061, 6.251, 19.666], [8.02, 2.485, 21.979], [0.043, 9.469, 22.166], [4.006, 0.77, 20.329], [6.655, 8.0, 19.421], [1.51, 2.474, 23.557], [8.05, 7.722, 23.93], [1.503, 5.051, 19.146], [5.608, 7.729, 23.995], [5.448, 7.619, 17.754], [5.198, 0.26, 16.689], [6.662, 0.411, 14.904], [6.162, 1.891, 17.354], [4.173, 4.225, 22.464], [6.762, 2.477, 23.562], [5.289, 9.474, 22.173], [9.058, 7.852, 20.326], [6.664, 5.91, 18.055], [2.377, 10.233, 12.403], [6.564, 3.543, 19.325], [1.387, 9.91, 19.162], [9.374, 5.928, 18.282], [0.358, 7.722, 23.99], [6.322, 4.049, 17.308], [5.613, 0.725, 23.987], [9.425, 7.72, 22.462], [5.606, 4.225, 23.994], [3.165, 9.554, 19.769], [4.179, 0.727, 22.461], [2.798, 7.722, 23.932], [6.757, 5.974, 23.565], [5.294, 2.478, 22.172], [4.868, 2.301, 19.305], [5.286, 5.977, 22.178], [7.834, 9.57, 19.86], [2.767, 9.473, 21.976], [3.181, 5.743, 19.794], [8.511, 10.324, 16.038], [6.509, 9.146, 16.67], [1.509, 9.47, 23.557], [8.719, 10.026, 18.121], [8.019, 9.472, 21.977], [8.07, 2.338, 19.916], [0.355, 4.221, 23.991], [9.43, 0.722, 22.459], [6.76, 9.474, 23.559], [4.343, 9.38, 18.08], [9.112, 4.256, 20.253], [1.506, 5.969, 23.561], [3.64, 1.406, 17.64], [0.041, 0.654, 18.428], [2.188, 3.868, 13.558], [5.882, 4.362, 13.426], [9.131, 1.661, 15.121], [9.29, 2.412, 18.339], [10.158, 4.047, 13.564], [6.654, 0.858, 19.823], [6.64, 8.152, 14.252], [4.199, 5.348, 13.698], [4.67, 7.177, 15.715], [1.333, 0.992, 10.535], [2.254, 2.194, 15.349], [0.352, 3.924, 16.392], [0.074, 0.125, 16.551], [8.832, 8.944, 14.857], [2.978, 4.797, 15.882], [2.624, 2.971, 16.965], [6.501, 6.178, 12.563], [1.671, 10.37, 14.775], [9.399, 3.438, 15.31], [8.107, 4.071, 16.432], [5.363, 0.804, 13.552], [7.802, 3.98, 13.754]]}, "structure_after_r2SCAN": {"cell_angstrom": [10.5, 10.5, 29.0], "elements": "O Si O O Si O O O O O O O Si Si O O Si Si O O Si O O O O O O Si Si O Si Si O Si Si Si O Si O O O Si Si O O O O O Si Si O O Si Si O O O O O O Si O O O O Si O O O O Si O O O O Hf O O Hf O O O O O O O Hf O O O O O O Hf O O O O Hf O O O Hf Hf O O Hf Hf O O O O O O O O Hf O Hf O Hf Hf O Hf O Hf O Hf O Hf Hf O Hf O O Hf O Hf Hf O O Hf O Hf Sr Ta O O O O Sr O O Sr O O O O O Ta O Sr Ta O Ta O", "tags": "1110101000100111000001001001111110110001010111110001001000010100101100101222221122111122212121221122121111222111111212221222212121112121222112111111111111111111111111", "positions_angstrom": [[2.005, 4.978, 9.539], [1.508, 7.398, 11.362], [9.266, 10.484, 11.505], [10.174, 3.996, 5.005], [4.886, 2.576, 10.892], [6.128, 1.006, 5.483], [5.476, 1.591, 9.786], [4.032, 7.667, 8.107], [0.287, 7.834, 7.321], [8.171, 8.088, 7.671], [2.841, 7.713, 12.238], [9.475, 1.37, 5.397], [5.433, 10.312, 6.378], [2.804, 3.659, 9.014], [9.698, 8.672, 9.67], [6.828, 0.853, 12.179], [9.619, 8.668, 8.071], [2.504, 10.096, 6.639], [2.319, 4.42, 5.384], [2.261, 8.677, 5.837], [0.765, 8.012, 5.777], [7.001, 6.799, 9.82], [1.303, 0.606, 6.266], [10.314, 9.224, 5.166], [8.196, 7.979, 11.778], [5.412, 8.695, 6.06], [7.575, 3.194, 5.307], [4.154, 5.79, 15.29], [3.502, 9.226, 11.97], [2.011, 2.322, 8.81], [7.499, 6.54, 11.344], [8.098, 1.147, 11.265], [8.753, 2.584, 11.677], [4.936, 7.294, 6.802], [0.891, 4.55, 10.587], [8.761, 4.004, 12.447], [6.409, 2.52, 7.61], [6.594, 1.3, 8.671], [6.242, 6.45, 7.25], [10.105, 4.215, 9.645], [8.523, 5.543, 8.229], [9.445, 8.876, 11.257], [10.264, 0.127, 6.05], [7.917, 1.129, 9.617], [8.552, 5.292, 11.488], [5.62, 4.984, 15.418], [3.908, 3.603, 10.201], [4.872, 9.487, 12.812], [9.132, 2.937, 5.714], [0.816, 5.0, 5.638], [6.099, 10.469, 7.86], [1.88, 7.775, 9.812], [6.217, 2.586, 5.984], [9.75, 4.507, 8.103], [0.915, 5.899, 11.575], [9.269, 3.171, 7.318], [0.504, 5.069, 7.236], [4.152, 6.164, 5.926], [0.719, 6.55, 5.073], [3.924, 9.219, 10.368], [3.755, 4.588, 6.157], [1.175, 3.282, 11.504], [2.544, 9.824, 8.231], [3.454, 4.271, 7.72], [0.315, 8.374, 11.926], [7.463, 6.754, 8.242], [5.908, 3.638, 11.638], [4.194, 1.654, 12.015], [3.888, 0.28, 6.237], [4.923, 3.544, 5.658], [3.131, 8.566, 9.112], [9.679, 10.195, 7.513], [9.262, 0.811, 20.211], [2.699, 2.626, 21.856], [-0.027, 2.618, 22.051], [4.103, 7.868, 22.346], [2.731, 0.87, 23.807], [7.982, 0.87, 23.808], [10.27, 4.401, 18.356], [3.656, 7.847, 20.248], [-0.033, 6.115, 22.055], [7.977, 4.369, 23.822], [1.241, 2.556, 18.162], [4.067, 4.213, 20.21], [5.188, 2.782, 14.022], [4.052, 0.353, 14.924], [9.35, 4.365, 22.347], [2.727, 4.367, 23.817], [0.292, 0.863, 23.866], [3.866, 6.556, 18.028], [2.69, 6.112, 21.859], [4.219, 3.839, 17.695], [7.94, 6.113, 21.861], [7.996, 6.391, 19.558], [7.949, 2.629, 21.861], [-0.027, 9.613, 22.048], [3.93, 0.902, 20.218], [6.582, 8.14, 19.335], [1.44, 2.618, 23.439], [7.979, 7.866, 23.812], [1.448, 5.172, 18.97], [5.538, 7.873, 23.876], [5.375, 7.756, 17.68], [5.134, 0.386, 16.633], [6.588, 0.549, 14.867], [6.069, 2.038, 17.282], [4.103, 4.369, 22.346], [6.691, 2.621, 23.443], [5.219, 9.617, 22.055], [8.993, 7.991, 20.205], [6.579, 6.042, 17.981], [2.335, 10.254, 12.339], [6.491, 3.68, 19.25], [1.31, 10.038, 19.05], [9.286, 6.07, 18.154], [0.288, 7.866, 23.871], [6.22, 4.188, 17.246], [5.543, 0.869, 23.869], [9.355, 7.864, 22.344], [5.536, 4.369, 23.875], [3.078, 9.692, 19.675], [4.108, 0.871, 22.343], [2.727, 7.866, 23.814], [6.687, 6.118, 23.447], [5.224, 2.622, 22.054], [4.795, 2.441, 19.239], [5.216, 6.121, 22.06], [7.761, 9.702, 19.76], [2.697, 9.616, 21.858], [3.102, 5.882, 19.672], [8.44, 10.414, 15.95], [6.451, 9.247, 16.58], [1.439, 9.613, 23.439], [8.65, 10.142, 18.024], [7.949, 9.616, 21.859], [8.006, 2.476, 19.8], [0.285, 4.365, 23.873], [9.36, 0.865, 22.341], [6.689, 9.618, 23.441], [4.281, 9.513, 17.997], [9.059, 4.395, 20.128], [1.435, 6.113, 23.443], [3.555, 1.524, 17.529], [-0.036, 0.782, 18.324], [2.002, 4.1, 13.588], [5.746, 4.44, 13.356], [9.032, 1.77, 15.048], [9.209, 2.545, 18.207], [10.027, 4.125, 13.48], [6.587, 0.995, 19.723], [6.588, 8.205, 14.189], [4.091, 5.453, 13.627], [4.607, 7.301, 15.614], [1.277, 1.058, 10.538], [2.183, 2.329, 15.258], [0.259, 4.055, 16.266], [0.0, 0.24, 16.453], [8.762, 9.062, 14.736], [2.887, 4.938, 15.825], [2.54, 3.092, 16.886], [6.4, 6.252, 12.492], [1.598, 10.491, 14.708], [9.271, 3.546, 15.237], [8.001, 4.209, 16.36], [5.288, 0.862, 13.502], [7.668, 4.077, 13.694]]}, "run_times": ["melt and quench of 2 cells with the learned potential PET-MAD, 64 runs (166 atoms): 3,141 to 6,192 s each on 4 vCPUs (AMD EPYC).", "r²SCAN relaxation, 128 runs (166 atoms): 117 to 1,399 s each on 16 vCPUs (AMD EPYC, Intel Xeon).", "HSE06 single point, 4 runs (166 atoms): 472 to 750 s each on 16 vCPUs (AMD EPYC, Intel Xeon)."]}